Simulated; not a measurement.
{"material": "amorphous Ge₂₆Si₂₃Te₅₁", "nominal_atomic_percent": {"Ge": 26.0, "Si": 23.0, "Te": 51.0}, "how_its_cells_were_made": "A learned potential (a NEP) cooled 6 melts of about 100 atoms (starting temperature 1200 K) at 0.7 K/ps, under 0.3 GPa, and another, PET-MAD, annealed them. VASP, in r²SCAN+rVV10 without spin, then relaxed each glass's atoms and volume at 0 K. The melts were cooled under a load, which was chosen to bring six trial glasses near their measured densities. So fast a quench leaves more disorder than a real glass has, and the composition may really crystallise or unmix.", "cell": "Number 6 of 6. One cell's values scatter about the glass's.", "atoms_in_the_cell": {"Ge": 26, "Si": 23, "Te": 51}, "structure": {"method": "A learned potential's quench, last relaxed in r²SCAN+rVV10 by our DFT code.", "cubic_cell_side_angstrom": 14.804, "positions_angstrom": {"Ge": [[3.37, 11.33, 0.86], [12.5, 5.59, 11.43], [4.63, 0.63, 0.45], [6.77, 3.59, 10.15], [9.88, 3.06, 0.49], [2.4, 13.53, 4.02], [1.59, 14.0, 10.59], [2.84, 1.19, 11.69], [0.11, 9.82, 11.45], [11.55, 11.37, 3.45], [6.2, 11.35, 12.42], [10.81, 6.96, 14.66], [9.95, 5.28, 1.5], [1.7, 14.77, 6.22], [12.02, 0.47, 14.52], [5.42, 12.61, 8.23], [6.02, 4.15, 0.3], [0.54, 3.17, 9.2], [13.59, 9.31, 13.45], [9.81, 0.64, 10.66], [1.43, 6.51, 12.81], [5.52, 12.18, 2.08], [2.84, 4.51, 12.52], [6.66, 12.92, 6.13], [4.85, 2.69, 1.97], [8.84, 5.95, 5.14]], "Si": [[3.46, 3.9, 3.54], [9.28, 3.06, 10.2], [12.67, 12.76, 11.15], [0.83, 2.9, 5.25], [12.89, 6.91, 13.48], [2.49, 8.54, 13.67], [8.77, 5.01, 7.41], [7.88, 14.7, 9.41], [0.6, 7.56, 10.78], [6.9, 5.18, 3.86], [2.41, 10.18, 11.98], [3.69, 9.44, 10.2], [10.82, 9.11, 2.98], [6.08, 1.24, 9.9], [10.44, 9.23, 0.65], [11.03, 12.06, 12.7], [3.87, 10.81, 8.3], [9.88, 8.16, 5.01], [13.5, 8.84, 5.15], [2.25, 10.08, 5.7], [8.08, 11.43, 4.84], [11.98, 10.82, 14.5], [10.15, 5.13, 11.03]], "Te": [[6.95, 2.68, 3.56], [5.04, 5.67, 13.22], [14.48, 13.77, 12.56], [10.81, 1.25, 2.03], [13.3, 10.81, 9.68], [13.01, 12.31, 1.47], [0.99, 4.35, 3.16], [13.12, 8.1, 2.76], [13.47, 6.84, 9.39], [8.96, 9.89, 6.6], [0.01, 4.52, 7.04], [6.93, 13.98, 0.87], [9.59, 10.09, 12.04], [9.65, 13.09, 3.74], [10.69, 4.59, 3.89], [4.27, 0.13, 8.48], [6.96, 10.09, 3.03], [4.6, 9.42, 6.33], [1.9, 10.97, 3.41], [11.85, 7.45, 6.44], [10.46, 3.15, 7.9], [13.95, 3.4, 11.39], [8.29, 10.2, 14.57], [9.29, 6.74, 9.2], [0.72, 9.47, 0.38], [5.98, 9.02, 11.07], [5.35, 0.64, 12.26], [9.67, 14.22, 13.11], [0.91, 7.97, 5.95], [4.44, 8.79, 0.39], [4.56, 6.11, 4.16], [13.08, 11.3, 5.58], [6.44, 4.2, 7.54], [7.73, 2.53, 13.96], [14.29, 0.83, 4.89], [3.13, 3.36, 10.05], [3.62, 12.23, 12.77], [14.64, 5.62, 14.7], [1.64, 11.77, 7.52], [7.39, 12.24, 9.89], [0.19, 0.64, 8.78], [3.33, 2.34, 5.6], [2.71, 7.27, 9.38], [5.13, 13.85, 4.18], [2.12, 2.46, 13.95], [7.43, 6.15, 1.51], [8.94, 6.38, 12.91], [2.38, 14.38, 1.5], [8.3, 0.04, 6.9], [11.54, 14.03, 9.3], [11.57, 2.92, 13.37]]}}, "density": {"method": "The volume that VASP's r²SCAN+rVV10 gave after the learned potential's quench.", "known_error": "It was about 4% under the measured density in 32 chalcogenide glasses and films.", "g_per_cm3": 4.63}, "thermal_conductivity": {"method": "Calculated by the harmonic theory of Allen and Feldman, in r²SCAN+rVV10 without spin, by our plane-wave PAW DFT code. That relaxed the cell's atoms again at its volume, to 0.003 eV/Å, and found its force constants by perturbation theory, at 300 eV and Γ. They were interpolated to 4×4×4 wavevectors, with the long-ranged forces of the Born charges. A mode's diffusivity sums its couplings to the others by the heat flux, and we gave that sum's delta function a Gaussian's standard deviation of 0.39 meV, which is four spacings of the lower half of the modes. The modes have Bose–Einstein statistics, and the structure is frozen at every temperature. Anharmonicity, the long free paths of sound waves, any electrons' heat and a film's interfaces are left out.", "known_error": "It usually reads low, and it failed its check on changes. For about 35 chalcogenide glasses and films at room temperature, it gave a median of about 0.75 of the measured value, and 0.6 to 1.15 for eight in ten. Most bulk selenides read about 0.7, as did Ge₂Sb₂Te₅, the best-measured film, while one laboratory's films and two Te-rich glasses mostly read high. It followed the changes among bulk Ge–Ga–Se glasses, but among like tellurides it did worse than assuming none. Other temperatures are unchecked, and many such glasses soften or crystallise below 600 K.", "at_300_k_w_per_m_k": 0.133, "along_x_y_and_z_at_300_k_w_per_m_k": [0.127, 0.118, 0.153], "by_temperature_w_per_m_k": {"100 K": 0.121, "150 K": 0.127, "200 K": 0.13, "250 K": 0.132, "300 K": 0.133, "400 K": 0.134, "500 K": 0.134, "600 K": 0.134}}, "dielectric_response": {"method": "Perturbation theory in r²SCAN+rVV10 by our DFT code, on one shifted k-point, with the ions' part from the harmonic modes at Γ. One soft mode can dominate that part in a cell.", "known_error": "These weren't checked against measurements, and defect levels in a quenched cell's gap can inflate them. In 99 chalcogenide cells the electronic constant was a median 6% above that of a method in VASP, and the static one 9%. In this cell, the program warned that the k-points may be too few for this response.", "electronic_dielectric_constant": 12.3, "static_dielectric_constant": 16.7, "mean_born_charges_e": {"Ge": 1.53, "Si": 1.25, "Te": -1.34}}, "run_times": ["r²SCAN+rVV10 relaxation, perturbation theory with a field and Allen–Feldman sums in our DFT code (100 atoms): 917 s on 16 vCPUs (AMD EPYC)."]}